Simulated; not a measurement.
{"property": "migration barrier of a dopant or an impurity", "host": "GaSb", "host_structure": "zinc-blende", "guest": "W", "defect": "interstitial W", "charge": 0, "unpaired_electrons": 0, "choice_of_charge": "A rough first look in r²SCAN tried the charges +2, +1 and 0. This one was taken as the lowest of those over part of the gap. It needn't be the stable one at a given Fermi level.", "definition": "The highest point of the lowest path that was found on which the guest can travel without end in at least one direction, counted from the defect's lowest form (a form is a relaxed local minimum), at a fixed charge and spin. As for diffusion in equilibrium, the path needn't pass through that form, though a guest that starts there has to get out of it first. The guest may take a host atom's site while that atom stays beside it (within 3.3 Å for the lowest form, unless the path has a lower one, and about 4.7 Å on the way, or 0.3 Å more in the larger cell). It leaves out the energy to form the defect, and any trapping at others.", "method": "Plane-wave PAW DFT in our DFT code, on the host's r²SCAN lattice, with the supercell fixed and all atoms free. Forms were relaxed from many starts and joined by climbing-image elastic bands, in r²SCAN at 420 eV, in 64 sites with 2×2×2 k-points. The search then went on from its low forms and hops in 128 sites with one mean-value k-point. In all it took 270 relaxations and 156 bands in r²SCAN. r²SCAN's barrier is from single points on the deciding structures, at 520 eV with 2×2×2 k-points. HSE06's adds to each of those the change from r²SCAN to HSE06 in the 64-site cell, where both relaxed the forms and the bands. HSE06 had no search of its own. The barrier has no spin polarisation. Single points at 420 eV, with the searches' k-points, then tested the lowest form and the highest saddle against r²SCAN's triplet and, if that lay under 2.5 eV above, against a start with opposite spins. Warnings about magnetism can come from those. There is no zero-point, thermal, spin–orbit or added dispersion term.", "known_errors": "Against measured barriers of interstitials, r²SCAN missed 13 in covalent semiconductors, mostly silicon, by 0.11 eV on average (at worst 0.75 too low); 5 of H, Li and He in TiO₂, SnO₂ and In₂O₃ by 0.42 eV on average (at worst 1.15 too low); and 10 loosely measured ones, most in nitrides, by 0.43 eV on average (at worst 1.15 too low). HSE06 did about as well. None was of a halogen or in HfO₂, ZrO₂ or Al₂O₃, and a measured barrier can include trapping or be along a harder direction. The search can miss a lower form or path. A second one, with other random starts and twice the effort, moved 3 of 97 barriers by over 0.1 eV. VASP, on the same structures, came within 0.02 eV of 18 r²SCAN barriers of closed-shell defects in hosts with a gap, on average, and 0.11 at worst.", "doubts": ["Some of these results are doubtful; see the notes after them."], "migration_barrier_eV": {"r2SCAN": 1.81, "HSE06": 1.88}, "r2SCAN_barrier_is_for_travel": "in all three dimensions", "directions": {"about": "These are r²SCAN's as relaxed, and those by extent count from form A. Directions and planes are in the conventional cell, and stand for their equivalents, which together may span more dimensions than one path does. All but the lowest had a lighter search, and so are upper bounds.", "r2SCAN_barriers_by_extent_of_travel_eV": {"in all three dimensions": 1.82}, "if_it_never_rests_on_a_host_site": {"r2SCAN_barrier_eV": 1.57, "from_a_form_whose_r2SCAN_energy_is_eV": 0.24, "which_is": "W between the sites. Nearest to the guest are 4 Ga at 2.62 to 2.67 Å and 6 Sb at 3.10 to 3.12 Å."}}, "path": {"about": "Structures and energies here are r²SCAN's as relaxed, before the final single points, and energies count from form A. A letter stands for all of a form's copies by symmetry, and a hop may be taken either way. Up to five of the lowest forms are listed, with those on the path. Other atoms than those named may lie well off their sites.", "forms": {"A": {"r2SCAN_energy_eV": 0.0, "is": "W on a site of Ga, with a displaced Ga atom 2.5 Å from it. Nearest to the guest are 1 Ga at 2.48 Å and 4 Sb at 2.64 to 2.67 Å."}, "B": {"r2SCAN_energy_eV": 0.24, "is": "W between the sites. Nearest to the guest are 4 Ga at 2.62 to 2.67 Å and 6 Sb at 3.10 to 3.12 Å."}, "C": {"r2SCAN_energy_eV": 0.89, "is": "W 0.5 Å from a site of Ga, with a displaced Ga atom 2.5 Å from it. Nearest to the guest are 2 Ga at 2.53 to 2.57 Å and 4 Sb at 2.59 to 2.77 Å."}, "D": {"r2SCAN_energy_eV": 0.95, "is": "W on a site of Ga, with a displaced Ga atom 2.7 Å from it. Nearest to the guest are 4 Sb at 2.63 to 2.68 Å and 1 Ga at 2.70 Å."}, "E": {"r2SCAN_energy_eV": 1.08, "is": "W between the sites. Nearest to the guest are 4 Ga at 2.56 to 2.68 Å and 3 Sb at 2.67 to 2.68 Å."}, "F": {"r2SCAN_energy_eV": 1.26, "is": "W between the sites. Nearest to the guest are 1 Sb at 2.49 Å, 3 Ga at 2.49 to 2.61 Å and 2 Sb at 2.94 Å."}, "G": {"r2SCAN_energy_eV": 1.35, "is": "W between the sites. Nearest to the guest are 3 Ga at 2.54 to 2.57 Å, 3 Sb at 2.68 to 2.73 Å and 1 Sb at 3.15 Å."}}, "hops": [{"hop": 1, "between": ["B", "E"], "largest_moves": "Ga by 1.6 Å and W by 1.5 Å", "r2SCAN_energies_along_it_eV": [0.26, 0.69, 1.37, 1.63, 1.16, 1.11]}, {"hop": 2, "between": ["E", "G"], "largest_moves": "Ga by 1.8 Å and W by 0.5 Å", "r2SCAN_energies_along_it_eV": [1.08, 1.82, 1.52, 1.29, 1.33], "is_the_highest": true}, {"hop": 3, "between": ["F", "G"], "largest_moves": "W by 1.1 Å and Sb by 0.9 Å", "r2SCAN_energies_along_it_eV": [1.26, 1.33, 1.42, 1.6, 1.38, 1.39]}], "a_sequence_of_hops_that_repeats": [1, 2, 3, 3, 2, 1], "at_the_highest_saddle": "Nearest to the guest are 3 Ga at 2.59 to 2.63 Å and 3 Sb at 2.69 to 2.70 Å.", "r2SCAN_top_of_the_lowest_path_found_that_passes_through_A_as_relaxed_eV": 2.07, "in_HSE06": "Its value is from another path than this one, which comes close in r²SCAN."}, "other_spins_with_energies_over_this_lowest_form": [{"unpaired_electrons": 2, "lowest_form_eV": {"r2SCAN_in_the_smaller_cell": 0.3}, "top_of_its_path_eV": {"r2SCAN_in_the_smaller_cell": 1.24}}, {"unpaired_electrons": 4, "lowest_form_eV": {"HSE06": 0.52}, "top_of_its_path_eV": {"HSE06": 1.1}}], "r2SCAN_as_relaxed_by_sites_in_the_supercell_eV": {"64": 1.78, "128": 1.82, "64, for the larger cell's form and saddle": 1.78}, "structures": {"about": "The cells are the host's r²SCAN ones. The atoms are those within 4.5 Å of the guest, in Å from it, as r²SCAN relaxed them. The saddle needn't lie beside the lowest form.", "space_group": "F-43m (216)", "conventional_cell_ang": [[6.132, 0.0, 0.0], [0.0, 6.132, 0.0], [0.0, 0.0, 6.132]], "supercell_ang": [[0.0, 12.265, 12.265], [12.265, 0.0, 12.265], [12.265, 12.265, 0.0]], "lowest_form": ["W 0.00 0.00 0.00", "Ga -1.45 1.41 -1.43", "Sb -1.45 1.45 1.66", "Sb -1.45 -1.67 -1.45", "Sb 1.67 1.45 -1.45", "Sb 1.54 -1.54 1.54", "Ga 0.28 3.06 -3.06", "Ga -3.05 3.08 0.27", "Ga -3.05 -0.28 -3.08", "Ga -3.00 -0.08 3.18", "Ga 0.09 3.00 3.18", "Ga -3.00 -3.19 0.08", "Ga 0.09 -3.18 -3.00", "Ga 3.19 3.00 0.09", "Ga 3.19 -0.09 -3.00", "Ga 3.11 -0.08 3.11", "Ga 0.09 -3.11 3.11", "Ga 3.12 -3.11 0.08"], "highest_saddle": ["W 0.00 0.00 0.00", "Ga 0.48 -0.45 2.51", "Ga 0.48 2.51 -0.45", "Ga -2.52 -0.53 -0.53", "Sb -0.90 0.87 -2.38", "Sb -0.90 -2.38 0.87", "Sb 2.40 0.88 0.88", "Ga -2.05 2.05 2.05", "Sb 2.14 -2.10 -2.10", "Ga 0.69 -3.80 -0.67", "Ga 0.69 -0.67 -3.80", "Ga 3.84 -0.66 -0.66", "Sb -4.12 0.92 0.92", "Sb -0.94 4.16 0.96", "Sb -0.94 0.96 4.16"]}, "notes_on_the_results": {"doubts": ["At the highest saddle the closed shell isn't the lowest electronic state. With opposite spins free to part, and no net moment, a single point is lower in HSE06, at its own highest saddle in the smaller cell, by 0.20 eV. In r²SCAN a state with two unpaired electrons is 0.06 eV lower than the closed shell. The barrier as calculated is the closed shell's, and so may be too high, though another hop, which wasn't tested, could limit its fall.", "If the spin changes on the way, to 2 unpaired electrons, the barrier in r²SCAN in the smaller cell could be as low as 1.24 eV. The crossing between the spins wasn't calculated.", "In r²SCAN, in the smaller cell, this record's own spin lies at only 1.50 eV at the highest saddle of the path with 2 unpaired electrons. So the search may have missed a lower path that needs no change of spin, though that path wasn't followed in this spin, and could be higher elsewhere.", "If the spin changes on the way, to 4 unpaired electrons, the barrier in HSE06 could be as low as 1.10 eV. The crossing between the spins wasn't calculated."]}, "warnings_in_any_run_including_those_set_aside": {"cutoff_below_recommended": "The cutoff of 420 eV is below the recommended 500 eV.", "changed_orbitals": "An atom's p, d or f electrons moved to other orbitals or atoms between two SCF runs.", "neb_electronic_states": "The barrier may be based on energies from two different electronic states.", "neb_end_point": "The last end point is at least 0.071 eV higher than another geometry on the same side of the energy maximum, so the barrier from this end point is underestimated.", "lost_moment": "An atom or the cell lost its initial magnetic moment.", "barrier_in_doubt": "The path is highest at an end point, so it has no barrier, to the accuracy of force_tolerance."}, "run_times": ["a first look at one charge, with several r²SCAN relaxations side by side, in our DFT code (65 atoms): 3,220 s on 16 vCPUs (AMD EPYC).", "a stretch of the search, which is many r²SCAN relaxations and elastic bands, in our DFT code, 15 runs (65 to 129 atoms): 1,139 to 7,233 s each on 16 vCPUs (AMD EPYC).", "r²SCAN single point, in our DFT code, 12 runs (65 atoms): 47 to 245 s each on 16 vCPUs (AMD EPYC).", "a stretch of the search, which is many r²SCAN relaxations and elastic bands, in our DFT code, 13 runs (65 to 129 atoms): 1,300 to 7,364 s each on 32 vCPUs (AMD EPYC).", "r²SCAN single point, at the higher cutoff and on the finer mesh, in our DFT code, 9 runs (129 atoms): 175 to 514 s each on 16 vCPUs (AMD EPYC).", "relaxations in r²SCAN and then in HSE06, in our DFT code, 2 runs (65 atoms): 328 to 1,259 s each on 16 vCPUs (AMD EPYC).", "elastic bands in r²SCAN and then in HSE06, with their ends' relaxations, in our DFT code, 9 runs (65 atoms): 807 to 5,899 s each on 32 vCPUs (AMD EPYC, Intel Xeon).", "HSE06 single point, in our DFT code, 2 runs (65 atoms): 633 to 842 s each on 16 vCPUs (AMD EPYC).", "r²SCAN single points that test a closed shell against spin-polarised states, in our DFT code (129 atoms): 1,030 s on 16 vCPUs (AMD EPYC).", "r²SCAN and HSE06 single points that test a closed shell against spin-polarised states, in our DFT code, 2 runs (65 atoms): 1,751 to 1,954 s each on 16 vCPUs (AMD EPYC).", "r²SCAN and HSE06 single points that test a closed shell against spin-polarised states, in our DFT code, 2 runs (65 atoms): 1,507 to 4,130 s each on 32 vCPUs (AMD EPYC, Intel Xeon)."]}